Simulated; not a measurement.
{"formula": "Tl2Mg2USe6", "space_group": "C2/m", "property": "orbital make-up of the electronic states", "method": {"name": "r²SCAN+rVV10, with Löwdin's projections of the states", "program": "our DFT code", "known_error": "In our tests on 61 crystals, our DFT code and VASP agreed within 0.05 eV on a centre and 1 point on a share nine times in ten, but another choice of orbitals often changes a share by 10 to 60% of itself, and typically moves a centre by 0.1 eV, or by 0.3 for an early metal's d and 0.7 for a metal's p."}, "notes": ["Our DFT code projects the states on free atoms' orbitals, made orthogonal by Löwdin's method, and our own script averages over energy, so counts and shares are approximate.", "A shell's centre is the mean energy of the middle 80% of its filled states, over all its element's atoms, and its marks are the means around their 10% and 90% points. Its count includes its share of the bonds, so a formally empty shell has one too.", "Energies are from the valence-band top, and states are counted down to −12 eV, or −17 for Tl 6s, Tl 6p, U 6d and Se 4p. A shell may have gaps between its marks, so its centre is a mean and needn't be a level. Weight in a distant band can pull a mark far out, and the centre too.", "In reality the 5f states of U are much changed by spin–orbit coupling and by correlation, which are left out, so their figures are only a rough guide.", "The shares of the highest filled and the lowest empty state are means over any states that are degenerate with them. Those within 0.3 eV can differ, since a flatter band nearby can outweigh that state.", "The rest of the states lies in shells that aren't named, such as most elements' outer s, or in no orbital, as between the atoms. Most metals' empty p shells aren't projected on, so their neighbours' counts and shares take in part of that weight.", "The d shell of U is wide enough to take in part of the neighbours' states, so its weight in the filled states can be too high.", "These states are calculated without spin–orbit coupling, which would split Se 4p and Tl 6p.", "The remaining notes are on the crystal's structure and ground state.", "Without spin–orbit coupling, a narrow gap in r²SCAN+rVV10 of a compound of Sb, Te, Hg or Tl can be too wide as well as too narrow.", "With spin–orbit coupling a gap in r²SCAN+rVV10 is usually too narrow, so it needn't be nearer the real one than the gap without."], "values": {"filled_shells": {"Tl 6s": {"electrons_per_atom": 1.9, "centre_eV": -4.01, "lower_mark_eV": -5.5, "upper_mark_eV": -0.5}, "Tl 6p": {"electrons_per_atom": 1.0, "centre_eV": null, "lower_mark_eV": null, "upper_mark_eV": -1.0}, "U 6d": {"electrons_per_atom": 2.9, "centre_eV": null, "lower_mark_eV": null, "upper_mark_eV": -1.2}, "U 5f": {"electrons_per_atom": 2.8, "centre_eV": -0.91, "lower_mark_eV": -2.2, "upper_mark_eV": -0.3}, "Se 4p": {"electrons_per_atom": 4.6, "centre_eV": -1.73, "lower_mark_eV": -3.6, "upper_mark_eV": -0.4}}, "shares_within_0.3_eV_of_the_valence_band_top_percent": {"Se 4p": 68, "U 5f": 15, "Tl 6s": 12, "U 6d": 2, "Tl 6p": 1, "the rest": 2}, "shares_within_0.3_eV_of_the_conduction_band_bottom_percent": {"U 5f": 99}, "shares_of_the_highest_filled_state_percent": {"Se 4p": 49, "U 5f": 33, "Tl 6s": 14, "U 6d": 1, "the rest": 2}, "shares_of_the_lowest_empty_state_percent": {"U 5f": 99, "Tl 6p": 1}}, "structure": {"cell": {"a": 6.725, "b": 11.76, "c": 8.052, "beta": 106.69}, "sites": [["Tl", "4g", 0, 0.1664, 0], ["Mg", "4h", 0, 0.3298, 0.5], ["U", "2c", 0, 0, 0.5], ["Se", "4i", 0.2608, 0, 0.3001], ["Se", "8j", 0.2331, 0.1622, 0.7003]], "relaxed_in": "r²SCAN+rVV10", "starting_structure": "a calculated one from the Alexandria database"}, "ground_state": {"method": "r²SCAN+rVV10", "program": "our DFT code", "energy_above_hull_meV_per_atom": 60, "magnetic_order": "none"}, "notes_on_the_results": {"notes": ["Part of Tl 6p lies far down, among the s bands, which pull its lower mark down to −11.9 eV, and can pull its centre too, which comes out at −4.18 eV, so neither is given as a value.", "Part of U 6d lies far down, among the s bands, which pull its lower mark down to −12.1 eV, and can pull its centre too, which comes out at −4.11 eV, so neither is given as a value."]}, "run_times": {"this_property": ["Our DFT code, r²SCAN+rVV10 single point with density of states (11 atoms, 100 k-points, 800-point k-mesh for the density of states): 54 s on 16 vCPUs (Intel Xeon)."]}}